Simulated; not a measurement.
{"formula": "AuCr3O8", "space_group": "C2/m", "property": "electric field gradients and quadrupole couplings", "method": {"name": "r²SCAN+U (U = 1 eV on Cr)", "program": "dft", "known_error": "These runs use the DFT code's usual PAW data, as the ground state did."}, "notes": ["The gradients are for atoms at rest. Vzz is the tensor's principal value of largest size. A coupling is the size of eQVzz/h, for the isotope's tabulated quadrupole moment Q (Stone, IAEA, INDC(NDS)-0833, 2021). A site's number counts its element's sites in the structure's order.", "Spin–orbit coupling is left out, which can move the gradients at and beside Au. In our tests it moved some heavy elements' by next to nothing, and Bi's in Bi₂Se₃ by over half.", "The gradients are those of the magnetic state, whose order, uneven filling of the orbitals or slight distortion can give a site a gradient or an asymmetry that the structure's symmetry forbids. Where it makes a site's atoms differ, the largest is given. An NQR line leaves out the hyperfine field of that order, which would split it.", "The remaining notes are on the crystal's structure and ground state.", "In our tests on oxides, the gap in r²SCAN with a U missed measured ones by 0.5 eV on average, and was about as often too wide as too narrow.", "With spin–orbit coupling a gap in r²SCAN+U is usually too narrow, so it needn't be nearer the real one than the gap without.", "r²SCAN+U can choose the wrong magnetic order, or give one to a crystal that really has none."], "structure": {"cell": {"a": 8.612, "b": 5.435, "c": 7.961, "beta": 99.88}, "sites": [["Au", "2a", 0, 0, 0], ["Cr", "2c", 0, 0, 0.5], ["Cr", "4i", 0.3262, 0, 0.3013], ["O", "4i", 0.2108, 0, 0.4432], ["O", "4i", 0.2243, 0, 0.1069], ["O", "8j", 0.0609, 0.2509, 0.6744]], "relaxed_in": "r²SCAN+U (U = 1 eV on Cr)", "starting_structure": "a calculated one from the Materials Project"}, "values": {"sites": {"Au": {"Vzz_1e21_V_per_m2": -30.5, "asymmetry": 0.29, "Vzz_axis": "towards a neighbouring O", "isotope": "197Au", "quadrupole_coupling_size_MHz": 403, "highest_NQR_line_MHz": 204}, "Cr1": {"Vzz_1e21_V_per_m2": 0.93, "asymmetry": 0.61, "isotope": "53Cr", "quadrupole_coupling_size_MHz": 3.37, "highest_NQR_line_MHz": 1.79}, "Cr2": {"Vzz_1e21_V_per_m2": 2.42, "asymmetry": 0.1, "isotope": "53Cr", "quadrupole_coupling_size_MHz": 8.79, "highest_NQR_line_MHz": 4.4}, "O1": {"Vzz_1e21_V_per_m2": 3.54, "asymmetry": 0.14, "isotope": "17O", "quadrupole_coupling_size_MHz": 2.19, "highest_NQR_line_MHz": 0.655}, "O2": {"Vzz_1e21_V_per_m2": 6.04, "asymmetry": 0.43, "isotope": "17O", "quadrupole_coupling_size_MHz": 3.74, "highest_NQR_line_MHz": 1.09}, "O3": {"Vzz_1e21_V_per_m2": 4.99, "asymmetry": 0.27, "isotope": "17O", "quadrupole_coupling_size_MHz": 3.09, "highest_NQR_line_MHz": 0.915}}}, "ground_state": {"method": "r²SCAN+U", "program": "dft", "energy_above_hull_meV_per_atom": 60, "magnetic_order": "antiferromagnetic"}, "notes_on_the_results": {"notes": ["By Löwdin's projections in the DFT code, Au's d orbitals hold 9.47 electrons, and dxy + dx²−y² − (dxz + dyz)/2 − dz² is +0.42, with z along the axis of Vzz. These counts move charge from anions to cations, so they compare only between sites with like neighbours, and to about 0.03 electron. A positive imbalance makes Vzz more positive, but uneven p orbitals, which aren't counted, often outweigh it.", "The gradient at Au is less sure than the known error says. Those of linear gold(I) were 11 to 38% too small, and those of square-planar gold(III) up to 1.9 mm/s off, most of all where the measured one is near zero."]}, "run_times": {"this_property": ["r²SCAN+U single point with electric field gradients (24 atoms, 120 k-points, spin-polarised): 38 s on 16 vCPUs (Intel Xeon).", "r²SCAN+U single point (24 atoms, 120 k-points, spin-polarised): 44 s on 16 vCPUs (AMD EPYC).", "Together these used 22 vCPU-minutes."]}}